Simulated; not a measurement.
{"formula": "C16H14N4O3S", "space_group": "P-1", "property": "relaxed structure and formation energy", "method": {"name": "r²SCAN+rVV10", "program": "dft", "known_error": "On molecular and organic crystals with hydrogen in our tests, none with a Hubbard U, it put 14 formation energies 0.1 eV per atom below their measured enthalpies, and made volumes 5% too small, on average. Its competing phases and elements may have used any of our builds. Put on one zero, their energies agreed within 0.13 meV per atom in nine of ten, but about one magnetic run in fifty ended in another state."}, "notes": ["The hull is built from a list of measured and predicted phases of these elements, in the same method. Most of those were relaxed by a learned potential and then loosely by DFT, which in a few left the potential's cell as it was.", "The formation energy leaves out zero-point energy, which matters with so much hydrogen, and in our tests those of compounds rich in N–H bonds lay 0.06 to 0.19 eV per atom below their measured enthalpies.", "The cohesive energy is relative to free atoms, and not to free molecules.", "An organic compound can lie far above the hull and still keep, since its bonds change only over high barriers.", "The groups are judged by their atoms' distances, and leave out bonds to metals.", "A label such as C1 counts that element's sites, in the structure's order.", "The formation energy is relative to graphite, H₂ molecules, O₂ molecules, N₂ molecules and orthorhombic S₈.", "Our list of phases has no other structure of this formula, so none was compared."], "caution": "Some of these results are doubtful; see the notes after them.", "values": {"formation_energy_eV_per_atom": -0.056, "energy_above_hull_meV_per_atom": 328, "cohesive_energy_eV_per_atom": 4.97, "band_gap_eV": 1.55, "gap_is_direct": true, "least_direct_gap_eV": 1.55, "density_g_per_cm3": 1.56, "volume_Å3_per_atom": 9.61, "magnetic_order": "none", "covalent_groups_of_non_metals_per_formula_unit": {"C16H14N4O3S": 1}, "dimensions_of_bonding": 0, "is_polar": false, "nearest_neighbours_Å": {"H–N": 1.01, "C–H": 1.08, "O–N": 1.23, "C–N": 1.31, "C–O": 1.35, "C–C": 1.38, "C–S": 1.74}, "neighbours": {"C1, C4, C5, C7, C8, C9, C14 and C16": "1 H at 1.08 to 1.09 Å and 2 C at 1.38 to 1.40 Å (C–C–C 118 to 121°)", "C2": "3 H at 1.09 Å and 1 O at 1.43 Å", "C3": "1 O at 1.35 Å and 2 C at 1.40 Å", "C6 and C13": "3 C at 1.40 to 1.50 Å", "C10": "2 C at 1.39 Å and 1 N at 1.45 Å", "C11": "2 N at 1.32 and 1.37 Å and 1 C at 1.45 Å", "C12": "2 N at 1.31 and 1.36 Å (110° apart) and 1 S at 1.74 Å", "C15": "2 H at 1.09 Å (108° apart), 1 C at 1.50 Å and 1 S at 1.83 Å (C–C–S 110°)", "H1, H2, H3, H4, H6, H7, H8, H9, H10, H11, H12, H13 and H14": "1 C at 1.08 to 1.09 Å", "H5": "1 N at 1.01 Å, facing 1 S at 2.54 Å (N–H···S 142°)", "O1": "2 C at 1.35 and 1.43 Å (118° apart)", "O2 and O3": "1 N at 1.23 Å", "N1": "1 H at 1.01 Å and 2 C at 1.36 and 1.37 Å (C–N–C 105°)", "N2": "2 O at 1.23 Å (123° apart) and 1 C at 1.45 Å", "N3 and N4": "1 C at 1.31 to 1.32 Å and 1 N at 1.38 Å (C–N–N 107 to 108°)", "S": "2 C at 1.74 and 1.83 Å (99° apart)"}, "lowest_mixture_of_other_formulas": [{"formula": "C", "share_of_atoms": 0.395}, {"formula": "NH4CH2O2N", "space_group": "Ibam", "share_of_atoms": 0.289, "formation_energy_eV_per_atom": -0.731, "structure_is_from": "the Materials Project"}, {"formula": "(NH4)2S", "space_group": "Fm-3m", "share_of_atoms": 0.217, "formation_energy_eV_per_atom": -0.377, "structure_is_from": "OQMD"}, {"formula": "(NH4)2SO4", "space_group": "Pna2_1", "share_of_atoms": 0.099, "formation_energy_eV_per_atom": -0.92, "structure_is_from": "the Materials Project"}], "energy_above_that_mixture_meV_per_atom": 328}, "structure": {"cell": {"a": 7.515, "b": 8.007, "c": 14.161, "alpha": 93.78, "beta": 105.31, "gamma": 114.81}, "sites": [["C", "2i", 0.1727, 0.0817, 0.2589], ["C", "2i", 0.161, 0.6321, 0.1852], ["C", "2i", 0.1853, 0.9138, 0.2677], ["C", "2i", 0.2077, 0.2034, 0.3429], ["C", "2i", 0.2314, 0.8683, 0.3618], ["C", "2i", 0.2536, 0.1598, 0.4378], ["C", "2i", 0.2347, 0.0043, 0.9756], ["C", "2i", 0.2642, 0.991, 0.4457], ["C", "2i", 0.2518, 0.8607, 0.9247], ["C", "2i", 0.2813, 0.1706, 0.9406], ["C", "2i", 0.2905, 0.2872, 0.5263], ["C", "2i", 0.2856, 0.509, 0.6212], ["C", "2i", 0.3174, 0.8847, 0.8408], ["C", "2i", 0.3438, 0.1974, 0.8565], ["C", "2i", 0.3491, 0.7331, 0.7908], ["C", "2i", 0.3615, 0.0532, 0.807], ["H", "2i", 0.1349, 0.5707, 0.1091], ["H", "2i", -0.1372, 0.8842, 0.8142], ["H", "2i", 0.0397, 0.5386, 0.2127], ["H", "2i", 0.2043, 0.3357, 0.3342], ["H", "2i", 0.1382, 0.4452, 0.4627], ["H", "2i", 0.1862, 0.9868, 0.0413], ["H", "2i", 0.3117, 0.6528, 0.233], ["H", "2i", 0.2478, 0.7416, 0.37], ["H", "2i", 0.2182, 0.7307, 0.9515], ["H", "2i", 0.3009, 0.9572, 0.519], ["H", "2i", 0.2836, 0.6022, 0.8164], ["H", "2i", 0.3775, 0.3273, 0.8296], ["H", "2i", 0.4865, 0.2253, 0.1957], ["H", "2i", 0.5919, 0.9273, 0.2593], ["O", "2i", 0.1527, 0.8065, 0.181], ["O", "2i", 0.2253, 0.3036, 0.0723], ["O", "2i", 0.2819, 0.46, 0.9558], ["N", "2i", 0.2273, 0.425, 0.5238], ["N", "2i", 0.2616, 0.3213, -0.0071], ["N", "2i", 0.3855, 0.2918, 0.6196], ["N", "2i", 0.3819, 0.4323, 0.6801], ["S", "2i", 0.2314, 0.6902, 0.6555]], "relaxed_in": "r²SCAN+rVV10", "before_relaxation": {"source": "a measured one from the Crystallography Open Database", "space_group": "P-1", "cell": {"a": 8.021, "b": 8.195, "c": 12.536, "alpha": 93.93, "beta": 91.03, "gamma": 108.05}, "sites": [["C", "2i", 0.044, 0.0292, 0.2889], ["C", "2i", 0.0756, 0.6123, 0.1941], ["C", "2i", 0.0865, 0.8783, 0.2895], ["C", "2i", 0.112, 0.1602, 0.3668], ["C", "2i", 0.197, 0.8581, 0.371], ["C", "2i", 0.2248, 0.1434, 0.4477], ["C", "2i", 0.244, 0.0123, 0.9902], ["C", "2i", 0.2637, 0.9897, 0.4489], ["C", "2i", 0.2873, 0.8818, 0.9358], ["C", "2i", 0.298, 0.174, 0.9531], ["C", "2i", 0.3046, 0.2836, 0.5294], ["C", "2i", 0.3404, 0.5165, 0.6222], ["C", "2i", 0.3851, 0.9106, 0.8455], ["C", "2i", 0.3933, 0.2061, 0.8622], ["C", "2i", 0.4321, 0.7656, 0.7858], ["C", "2i", 0.4359, 0.0741, 0.8098], ["H", "2i", 0.0234, 0.5447, 0.1295], ["H", "2i", 0.0314, 0.958, 0.7648], ["H", "2i", 0.0419, 0.5442, 0.2541], ["H", "2i", 0.0824, 0.2611, 0.3655], ["H", "2i", 0.1497, 0.431, 0.5083], ["H", "2i", 0.1791, 0.9921, 0.0514], ["H", "2i", 0.201, 0.6487, 0.1903], ["H", "2i", 0.2253, 0.7565, 0.3727], ["H", "2i", 0.2504, 0.7719, 0.9599], ["H", "2i", 0.3365, 0.9757, 0.5037], ["H", "2i", 0.4128, 0.6688, 0.8296], ["H", "2i", 0.4278, 0.3154, 0.8372], ["H", "2i", 0.4454, 0.1966, 0.2321], ["H", "2i", 0.4995, 0.9055, 0.2515], ["O", "2i", 0.0172, 0.7589, 0.2066], ["O", "2i", 0.1655, 0.2833, 0.0875], ["O", "2i", 0.2948, 0.4558, 0.9733], ["N", "2i", 0.2369, 0.4157, 0.5425], ["N", "2i", 0.25, 0.3139, 0.0082], ["N", "2i", 0.4359, 0.3019, 0.5936], ["N", "2i", 0.46, 0.4591, 0.6565], ["S", "2i", 0.2927, 0.7034, 0.6653]]}}, "measured": ["The calculation began from the structure of COD 2211853 (Acta Crystallographica E, 2007, doi:10.1107/S1600536806051543)."], "notes_on_the_results": {"notes": ["DFT reaches this structure both by itself and after a learned potential has taken the relaxation's first steps. No distortion of lower symmetry was looked for, except any that an order of spins or orbitals brings, so the crystal may be unstable against one.", "The crystal's relaxation moved far from the starting structure.", "Its volume ends 6% smaller and its cell's c ends 13% longer than in the measured structure from which it began. The calculation leaves out thermal and zero-point expansion.", "The strongest bonds, judged by their lengths, form separate C₁₆H₁₄O₃N₄S groups, and the shortest contact between those is H–H at 2.11 Å. Between atoms other than H it is O–O at 2.95 Å.", "No moments survive from a start with parallel spins.", "The band gap is direct, at the zone-boundary point k = (0.5, 0, 0). Here k is in the reciprocal axes of the conventional cell.", "In our tests on crystals of molecules, so narrow a gap in r²SCAN+rVV10 was typically 25 to 40% narrower than HSE06's, which may itself be too narrow."]}, "run_times": {"relaxation_and_ground_state": ["The learned potential PET-MAD, first guess at the structure, which DFT may not use (76 atoms): 1.7 min on 4 vCPUs (AMD EPYC).", "r²SCAN+rVV10 single point, 2 runs (76 atoms, spin-polarised): 30 s (18 k-points) and 41 s (12 k-points) on 16 vCPUs (Intel Xeon).", "r²SCAN+rVV10 relaxation, 5 runs (76 atoms): from 20 s (18 k-points, 2 steps) to 89 s (8 k-points, 24 steps) on 16 vCPUs, summing to 3.3 min.", "r²SCAN+rVV10 single point with band energies, 2 runs (76 atoms, 18 k-points): 14 s (bands at 15 k-points) and 93 s (bands at 65 k-points) on 16 vCPUs.", "Together these used 1.8 vCPU-hours."]}}